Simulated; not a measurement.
{"formula": "Ba2CoReO6", "space_group": "Fm-3m", "property": "dielectric response", "method": {"name": "PBEsol+U (U = 3.32 eV on Co and 2.5 eV on Re) perturbation theory, at 0 K, in its magnetic order", "program": "dft", "known_error": "In our tests of PBEsol on magnetic insulators, nearly all with a U, the electronic permittivity was typically 17% above the measured one (17 crystals, whose mean errors ran from 5 to 40%), and the static one typically 15% off, mostly too high, and at worst by about 43% (19, many measured at room temperature), but no tested crystal had a moment on a 4d or 5d metal."}, "notes": ["The values leave out spin–orbit coupling.", "The remaining notes are on the crystal's structure and ground state.", "The magnetic orders were compared without spin–orbit coupling, which is strong on Re, and can change which is lowest.", "r²SCAN+U can choose the wrong magnetic order, or give one to a crystal that really has none."], "caution": "Some of these results are doubtful; see the notes after them.", "values": {"static_permittivity": null, "electronic_permittivity": null, "ionic_permittivity": null, "refractive_index": null, "principal_refractive_indices": null, "birefringence": null, "reflectance_below_the_gap": null, "electronic_polarisability_Å3_per_formula_unit": null, "static_permittivity_tensor": null, "electronic_permittivity_tensor": null, "born_charges_e": null, "infrared_active_frequencies_cm-1": null, "permittivity_that_each_adds": null, "other_optical_frequencies_cm-1": null, "highest_polar_longitudinal_frequency_cm-1": null}, "structure": {"cell": {"a": 8.095}, "sites": [["Ba", "8c", 0.25, 0.25, 0.25], ["Co", "4a", 0, 0, 0], ["Re", "4b", 0.5, 0.5, 0.5], ["O", "24e", 0.2625, 0, 0]], "relaxed_in": "r²SCAN+U (U = 2.3 eV on Co)", "starting_structure": "a calculated one from the Materials Project"}, "ground_state": {"method": "r²SCAN+U", "program": "dft", "energy_above_hull_meV_per_atom": 12, "magnetic_order": "ferrimagnetic"}, "notes_on_the_results": {"notes": ["In r²SCAN+U the gap is under 0.3 eV, so the crystal was relaxed again in PBEsol+U, with a U of 3.32 eV on Co and 2.5 eV on Re. These results are for that crystal, and the structure that is given is the one from which it began. The new cell is 2.2% smaller, with the space group R-3m, and its gap on the k-mesh is 0.33 eV. Any axes, sites and symmetries in these results are that group's.", "The numbers that follow are only as calculated, and are too unsure to count as results. In PBEsol+U the least direct gap is only 0.28 eV, under our limit of 0.3 eV, below which the response to a field may not be converged.", "The k-mesh may be coarse for the vibrations. It wasn't refined further, since a small error in their forces would change the static permittivity by under 4%.", "Electronic permittivity ε∞, with the ions held: 15.87 in the plane of a and b and 21.00 along c, with a mean of 17.58. Well below the gap and above the vibrations, the mean gives a refractive index of 4.192, and the birefringence is 0.599, with the higher index for a field along c. The least direct gap is only 0.28 eV in PBEsol+U, whose gaps are usually too narrow, so the electronic permittivity and the figures that grow with it may be too large. In our tests r²SCAN's ε∞ was 7% above measurement in GaAs, but 29% in Cu₂O, whose band edge has d states.", "Born charges in e, as means over directions: Ba +2.86, Co +3.41, Re +6.36 (principal values +5.56, +6.75 and +6.75), O −2.58 (principal values −4.23, −1.96 and −1.56).", "Static permittivity, with the ions free and the cell held: 33.0 in the plane of a and b and 37.9 along c, with a mean of 34.6. Of the 17.0 that the ions add to the mean permittivity, 3.54 comes from the vibration at 196 cm⁻¹ (kinetic energy 82% Co), 3.28 from that at 126 cm⁻¹ (55% Ba, 24% Re and 13% O) and 2.78 from that at 327 cm⁻¹ (70% O and 30% Re). The polar vibrations' mean frequency, weighted by what each adds and taken over inverse squares, is 182 cm⁻¹.", "Optical vibrations at Γ, without the longitudinal shift, run from 114 to 759 cm⁻¹, and number 27. The lowest optical vibration's kinetic energy is 91% Ba, and the highest one's 100% O. With the field that a long polar wave brings, the polar vibrations reach 625 cm⁻¹ at most, so the highest frequency is still the 759 of one that isn't polar.", "The remaining notes are on the crystal's structure and ground state.", "The lowest calculated mixture of competing phases rests on the fitted energy of Co, with which that metal's compounds are usually off by 0.1 eV for each of its atoms, and seldom by over 0.3. Alloys and other metal-rich compounds of Co are left out in r²SCAN+U, and one of them might lower the mixture.", "The crystal has moments on Re, which has no U, and in our tests on such compounds so narrow a gap in r²SCAN+U was typically a seventh of HSE06's."]}, "run_times": {"this_property": ["PBEsol+U single point, 5 runs (10 atoms, spin-polarised): from 7 s (4×4×4 k-mesh) to 18 s (400 k-points) on 4 vCPUs, summing to 49 s.", "PBEsol+U search for the lowest filling of the orbitals, 2 runs (10 atoms, 3×3×3 k-mesh, spin-polarised, light settings): 5 to 29 s each on 4 vCPUs.", "PBEsol+U relaxation (10 atoms, 5×5×5 k-mesh, spin-polarised, 6 steps): 13 s on 4 vCPUs (Intel Xeon).", "PBEsol+U relaxation (10 atoms, 7×7×7 k-mesh, spin-polarised, 2 steps): 10 s on 16 vCPUs (Intel Xeon).", "PBEsol+U single point with band energies (10 atoms, 7×7×7 k-mesh, bands at 115 k-points, spin-polarised): 22 s on 16 vCPUs (Intel Xeon).", "PBEsol+U single point with band energies (10 atoms, 7×7×7 k-mesh, bands at 26 k-points, spin-polarised): 19 s on 4 vCPUs (Intel Xeon).", "PBEsol+U DFPT Γ-point phonons, permittivity and Born charges with their ground state (10 atoms, 7×7×7 k-mesh, 12×12×12 k-mesh for the field's response in a reduced basis, 14×14×14 k-mesh for the sum of the electric susceptibility, spin-polarised): 5.6 min on 16 vCPUs (Intel Xeon).", "Together these used 1.8 vCPU-hours."]}}